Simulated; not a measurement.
{"formula": "NiCu6Au", "space_group": "P4/mmm", "property": "Bader charges", "method": {"name": "r²SCAN, with Bader's analysis of the density", "program": "our DFT code", "known_error": "In our tests on over 100 crystals, our DFT code's and VASP's mean charges of an element differed by 0.01 e in the median, and by about 0.3 e at most, in perchlorates, where our DFT code's match a calculation with all the electrons."}, "notes": ["Sites are numbered by element in the order of the structure's list, and are given only where an element's atoms differ by 0.05 e or more.", "A Bader charge is not an oxidation state: in a salt it's usually smaller, and in an alloy it also counts how the atoms share the space.", "Our own script averages the atoms' charges, and gives any maximum of the density on a bond between two like atoms of a non-metal or metalloid to those atoms.", "Electrons between the atoms, as in an electride, count as an atom's unless the density has a maximum there.", "The values leave out spin–orbit coupling."], "values": {"mean_charges_e": {"Ni": -0.07, "Cu": 0.11, "Au": -0.57}, "charges_of_unlike_sites_e": {"Cu1": 0.01, "Cu2": 0.22, "Cu3": 0.1}, "mean_basin_volumes_Å3": {"Ni": 11.6, "Cu": 11.2, "Au": 17.8}}, "structure": {"cell": {"a": 3.656, "c": 7.229}, "sites": [["Ni", "1a", 0, 0, 0], ["Cu", "1c", 0.5, 0.5, 0], ["Cu", "1d", 0.5, 0.5, 0.5], ["Cu", "4i", 0, 0.5, 0.2342], ["Au", "1b", 0, 0, 0.5]], "relaxed_in": "r²SCAN", "starting_structure": "a calculated one from the Alexandria database"}, "ground_state": {"method": "r²SCAN", "program": "our DFT code", "energy_above_hull_meV_per_atom": 13, "magnetic_order": "none"}, "run_times": {"this_property": ["Our DFT code, r²SCAN single point with Bader charges (8 atoms, 968 k-points): 21 s on 4 vCPUs (AMD EPYC)."]}}